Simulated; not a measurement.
{"formula": "K3PaSn2S6", "space_group": "C2/m", "property": "point defect", "of": {"defect": "Gd on Sn's site"}, "method": {"name": "r²SCAN+rVV10 supercell at one k-point, searched from several starting structures in PBEsol, corrected for its size, and set against HSE06's band edges, with the 4f electrons of Gd held in the core, as many as Gd³⁺ has", "program": "VASP 6.6.1, with our DFT code for the band edges and the permittivity, and pydefect 0.10.1 for the correction", "known_error": "This sort of defect wasn't checked systematically, but donors' levels deeper than 0.1 eV were 0.4 eV from measured ones on average, and anion vacancies' 0.6 eV; any level at which the 4f shell of Gd gains or loses an electron is missing, and so is any charge that needs one; formation energies were 0.5 eV off for Schottky and Frenkel pairs, nearly all in halides, and a like calculation of neutral oxygen vacancies was 0.8 eV off."}, "notes": ["Charges from +1 to −1 were calculated, in a supercell of 48 atoms whose images lie 11.2 Å apart. There, at one mean-value k-point, away from Γ, VASP relaxed ten defect structures with PBEsol, and then, with r²SCAN+rVV10, the best at each charge that the defect held. A relaxation stops, often at its first step in the second functional, once it is predicted to gain under 4 meV more in the first or 8 meV in the second, and that gain is counted. One that runs out of steps may have up to 50 meV left. The size correction (after Kumagai and Oba) uses a static permittivity of 7 to 42 by axis.", "Only the nearest neighbours are listed, so longer bonds may be left out.", "The remaining notes are on the crystal's structure and ground state.", "Few compounds of Pa have been made, so a missing competing phase is likelier than usual.", "The gap in r²SCAN+rVV10 is typically 20 to 30% too narrow, by our tests.", "With spin–orbit coupling a gap in r²SCAN+rVV10 is usually too narrow, so it needn't be nearer the real one than the gap without."], "caution": "Some of these results are doubtful; see the notes after them.", "structure": {"cell": {"a": 7.24, "b": 12.52, "c": 7.479, "beta": 108.74}, "sites": [["K", "2a", 0, 0, 0], ["K", "4g", 0, 0.3246, 0], ["Pa", "2d", 0, 0.5, 0.5], ["Sn", "4h", 0, 0.1653, 0.5], ["S", "4i", 0.2609, 0, 0.7071], ["S", "8j", 0.2228, 0.3454, 0.7049]], "relaxed_in": "r²SCAN+rVV10", "starting_structure": "a calculated one from the Alexandria database"}, "values": {"stable_charges": null, "transition_levels": null, "formation_energy_with_fermi_level_at_valence_band_top_eV": null, "formation_energy_with_fermi_level_in_mid_gap_eV": null}, "ground_state": {"method": "r²SCAN+rVV10", "program": "our DFT code", "energy_above_hull_meV_per_atom": 0, "magnetic_order": "none"}, "notes_on_the_results": {"notes": ["The band edges are HSE06's, by our DFT code, 2.1 eV apart. Aligned by the mean electrostatic potential, HSE06's valence-band top lies 0.19 eV below r²SCAN+rVV10's, and its conduction-band bottom 0.59 eV above r²SCAN+rVV10's, whose gap is 1.28 eV with the supercell's settings. These values leave out spin–orbit coupling, which narrows the ground state's gap by 0.16 eV. Unless it is said below, a deep level stays put while those edges move, so its depth changes by that edge's shift.", "The defect's levels aren't settled, since at a charge of 0 a run didn't finish or didn't settle.", "The study goes on without counting those runs of the defect, so none of the numbers below is settled. As the Fermi level rises through the gap, the defect's charge goes from +1 to 0. (+1/0) lies 1.41 eV above the valence-band top and 0.65 eV below the conduction-band bottom: its electron traps itself on a single Pa (one with 6 S neighbours). That comes from the closed shell's own orbital, counted from the band edge, which avoids the self-interaction that spreads such a carrier. This level moves with that edge, so HSE06's shift is no part of its depth.", "At a charge of +1, it has 6 S at 2.79 Å, where Sn had 6 S at 2.90 Å. At a charge of 0 the defect has the trapped electron. 99% of its orbital is on one Pa. The Pa's 6 bonds to S, of 2.65 to 2.71 Å, lengthen by 0.06 Å.", "Formation energy, not settled: 0.11 eV with the Fermi level in mid-gap (−0.92 eV at the valence-band top and 0.49 eV at the conduction-band bottom), under the conditions of growth that favour the defect most, with chemical potentials, counted from the elements at 0 K, of −4.58 eV for Gd and 0.00 eV for Sn, in equilibrium with elemental Sn, solid K₃PaS₄ (structure by analogy), solid KGdS₂ from the Materials Project and solid KPa₂S₅ (structure by analogy). Where the energy is below zero, the defect would form until it had moved the Fermi level.", "At a charge of 0 the defect can capture a hole from the valence-band top, which frees 1.41 eV. Its luminescence isn't settled, since its levels aren't, so these numbers are only for information. The atoms then move, by 1.9 amu^½ Å in mass-weighted distance, and give 0.38 eV to phonons, so the emission peaks at 1.02 eV. Of that relaxation, 0.18 eV is the correction for the cell's size, mostly for the ions' polarisation beyond it. The motion and its forces are only those within the cell. By the forces that set off that motion, the phonons' mean energy is 34 meV, and so the Huang–Rhys factor is 11. That makes the band 0.27 eV wide at half its height in the cold, and 0.35 eV at 300 K. The two states' parabolas cross 0.68 eV up, which is the classical barrier to capture without light. Any error in HSE06's gap passes into these energies.", "At a charge of 0 at least one starting structure didn't settle, or rearranged the whole cell, and is left out. The 4f electrons of Gd are held in the core, so any band edge, level or trapping that they would bring is left out. Much of the conduction-band bottom lies on Pa, whose 5f levels r²SCAN+rVV10 misplaces, so the defect's levels are less sure than usual. At a charge of −1 the extra electrons spread widely from each of the search's usual starting structures that settled in PBEsol, whose conduction band lies too low. A DX centre isn't ruled out."]}, "run_times": {"this_property": ["Our DFT code, r²SCAN single point, 2 runs (12 atoms): 7 s (30 k-points) and 18 s (5×5×5 k-mesh) on 4 vCPUs (AMD EPYC).", "Our DFT code, r²SCAN single point with band energies, 2 runs (12 atoms, 30 k-points): 7 s (bands at 56 k-points) and 9 s (bands at 77 k-points) on 16 vCPUs (AMD EPYC).", "Our DFT code, r²SCAN single point with band energies (12 atoms, 63 k-points, bands at 4 k-points): 15 s on 4 vCPUs (AMD EPYC).", "Our DFT code, HSE06 single point with band energies (12 atoms, 60 k-points, bands at 4 k-points): 3.3 min on 16 vCPUs (Intel Xeon).", "Our DFT code, r²SCAN DFPT Γ-point phonons, permittivity and Born charges with their ground state (12 atoms, 84 k-points, 128-point k-mesh for the field's response in a reduced basis, 1,152-point k-mesh for the sum of the electric susceptibility): 14 min on 16 vCPUs (AMD EPYC).", "pydefect, finite-size charge corrections, 15 runs: 2 to 3 s each on 4 vCPUs (AMD EPYC), summing to 35 s.", "Its runs, timed or not, include those on the perfect crystal, and any on an element, but not those behind its hull of competing phases."]}}